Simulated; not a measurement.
{"formula": "FrSbCl4", "space_group": "C2/m", "property": "electric field gradients and quadrupole couplings", "method": {"name": "r²SCAN+rVV10", "program": "dft", "known_error": "In our tests on 74 crystals, 83 quadrupole couplings of various elements lay typically 10% from the measured ones, and within 25% four times in five, though small ones can be far off."}, "notes": ["The gradients are for atoms at rest. Vzz is the tensor's principal value of largest size. A coupling is the size of eQVzz/h, for the isotope's tabulated quadrupole moment Q (Stone, IAEA, INDC(NDS)-0833, 2021). A site's number counts its element's sites in the structure's order.", "Spin–orbit coupling is left out, which can move the gradients at and beside Sb. In our tests it moved some heavy elements' by next to nothing, and Bi's in Bi₂Se₃ by over half.", "We haven't compared a gradient at Fr with measurement, so the known error doesn't cover it.", "The remaining notes are on the crystal's structure and ground state.", "Nearly all the compounds of Fr from which the hull is built are copies of like elements' compounds, so a missing competing phase is likelier than usual.", "The gap of a halide in r²SCAN+rVV10 is typically 25 to 35% too narrow, by our tests.", "With spin–orbit coupling a gap in r²SCAN+rVV10 is usually too narrow, so it needn't be nearer the real one than the gap without."], "values": {"sites": {"Fr": {"Vzz_1e21_V_per_m2": 8.69, "asymmetry": 0.26}, "Sb": {"Vzz_1e21_V_per_m2": -13.9, "asymmetry": 0.07, "isotope": "121Sb", "quadrupole_coupling_size_MHz": 183, "highest_NQR_line_MHz": 54.8}, "Cl1": {"Vzz_1e21_V_per_m2": -9.44, "asymmetry": 0.16, "Vzz_axis": "at 88° to its shortest bond (to Sb)", "isotope": "35Cl", "quadrupole_coupling_size_MHz": 18.7, "highest_NQR_line_MHz": 9.37}, "Cl2": {"Vzz_1e21_V_per_m2": 20.7, "asymmetry": 0.12, "Vzz_axis": "towards a neighbouring Sb", "isotope": "35Cl", "quadrupole_coupling_size_MHz": 40.8, "highest_NQR_line_MHz": 20.5}, "Cl3": {"Vzz_1e21_V_per_m2": 13.8, "asymmetry": 0.07, "Vzz_axis": "towards a neighbouring Sb", "isotope": "35Cl", "quadrupole_coupling_size_MHz": 27.3, "highest_NQR_line_MHz": 13.6}}}, "structure": {"cell": {"a": 12.494, "b": 7.359, "c": 8.969, "beta": 115.16}, "sites": [["Fr", "4i", 0.1157, 0, 0.3702], ["Sb", "4i", 0.3852, 0, 0.1072], ["Cl", "4g", 0, 0.2431, 0], ["Cl", "4i", 0.4274, 0, 0.6508], ["Cl", "8j", 0.1788, 0.2469, 0.7577]], "relaxed_in": "r²SCAN+rVV10", "starting_structure": "a guess, made by putting other elements into another crystal's structure, with its cell estimated from like compounds, by learned potentials and a fit to DFT's volumes"}, "ground_state": {"method": "r²SCAN+rVV10", "program": "dft", "energy_above_hull_meV_per_atom": 11, "magnetic_order": "none"}, "notes_on_the_results": {"notes": ["By Löwdin's projections, Cl1's p orbital along the axis of Vzz holds 1.95 electrons, and the two across it 1.78 each on average; Cl2's p orbital along the axis of Vzz holds 1.57 electrons, and the two across it 1.95 each on average; Cl3's p orbital along the axis of Vzz holds 1.65 electrons, and the two across it 1.93 each on average. These counts move charge from anions to cations, so they compare only between sites with like neighbours, and to about 0.03 electron. In our tests such counts followed large changes of a gradient, but not always those of about 10%."]}, "run_times": {"this_property": ["r²SCAN+rVV10 single point with electric field gradients (12 atoms, 100 k-points): 21 s on 16 vCPUs (Intel Xeon).", "r²SCAN+rVV10 single point (12 atoms, 100 k-points): 22 s on 16 vCPUs (Intel Xeon).", "Together these used 11 vCPU-minutes."]}}